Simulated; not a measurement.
{"property": "adsorption energy", "adsorbate": "InMe3", "adsorbate_name": "trimethylindium", "adsorbate_formula": "C3H9In", "surface": "bare NiSi(010), in the setting Pnma, whose b is the shortest axis", "series": ["Adsorption of the compounds MMe3 on bare NiSi(010), in the setting Pnma, whose b is the shortest axis, changing the central atom M", "Adsorption of InMe3 on bare silicides and aluminides, changing the compound"], "definition": "The energy of the slab with one adsorbate, less those of the relaxed clean slab and the free adsorbate, so that a negative one means binding. It has no zero-point, thermal or spin–orbit term.", "method": "Plane-wave PAW DFT, with a dipole correction and Gaussian smearing of 0.2 eV, extrapolated to none. r²SCAN+rVV10 relaxed the slabs at a cutoff of 570 eV with a shifted 2×2 mesh, and their energies are single points with a shifted 3×3 mesh. rev-vdW-DF2 and vdW-DF2 each relaxed the lowest structure and its references again, with no search of its own (so a looser form may be lower in it) and with the slab scaled to its own lattice, at 510 eV (570 for vdW-DF2). The free adsorbate is in a box, at Γ with 0.01 eV of smearing, relaxed from a conformer that the learned potential OrbMol chose. The DFT code's cutoffs are the middle of a smooth edge, and its single points have its search for lower electronic states. The slab's runs have no spin.", "slab": "The slab was cut from the bulk crystal, with 5 atomic layers. The lowest 2 are held at the bulk's places. Its cell has 40 Ni and 40 Si, and one adsorbate on one side, which is 0.89 per nm².", "search": "The learned potential PET-MAD with D3 and another learned potential proposed poses from 240 starts and 48 further moves. DFT took a few steps in 13 trials, and went on to relax 6. The search was for the whole molecule, and didn't look for its reactions, whose products may lie much lower. Starts were put in contact, so a barrier may lie between the gas and a structure here.", "known_errors": "This sort of face wasn't checked against measurements. On others r²SCAN+rVV10 mostly bound small adsorbates too strongly, with mean errors of 23% for atoms, radicals and CO on bare metals, 31% for other molecules there and 41% on bare conducting compounds. Against the RPA on its own structures, on Cu, Ru, Mo and TiN, r²SCAN+rVV10 bound molecules more strongly by 0.42 eV on average (44%, in 38 cases), and atoms and radicals by 0.45 eV (12%, in 17). rev-vdW-DF2 did so by 21% and 13%. In 70 random cases, two searches that were at least as thorough as this one differed by over 0.05 eV in five (by up to 1.2 eV, or about 50%), and in a sixth only one of them found a minimum with the molecule whole. So a lower structure is missed in a few per cent or more. In 25 cases, 1.3 to 2 times the area moved the energy by 0.02 eV on average (1%), and 0.19 at most. On ten metallic faces two more held layers moved CO's and O's energies by 0.06 eV on average (2%), and by 0.13 at most.", "notes": ["This five-layer slab takes a (1×2) distortion of up to 0.5 Å, which is calculated and not a measured one, and an adsorbate can change it.", "The energies here count from a higher, metastable form."], "doubts": ["Some of these results are doubtful; see the notes after them."], "adsorption_energy_eV": {"r²SCAN+rVV10": -1.58, "rev-vdW-DF2": null, "vdW-DF2": null}, "why_null": {"rev-vdW-DF2": "It didn't keep this form in that functional. It is split into C2H6In (bonded to the surface's Ni) and CH3 (bonded to the surface's Ni). Within the adsorbate 1 In–C bond opened. Within the slab 3 Ni–Si bonds formed.", "vdW-DF2": "It didn't keep this form in that functional. It is split into C2H6In (bonded to the surface's Ni) and CH3 (bonded to the surface's Ni). Within the adsorbate 1 In–C bond opened."}, "lower_product_from_another_start": {"about": "So in r²SCAN+rVV10 the whole adsorbate is at best metastable. The barrier to this wasn't calculated and may be high, and other products may lie lower.", "binding": "It is split into CH3In (bonded to the surface's Ni and Si) and 2 × CH3 (bonded to the surface's Si). Within the adsorbate 2 In–C bonds opened.", "energy_from_the_same_zero_eV": {"r²SCAN+rVV10": -4.23, "rev-vdW-DF2": -3.9, "vdW-DF2": -3.14}}, "in_r²SCAN+rVV10": {"geometry": {"about": "A bond here is a distance within 0.4 Å of the sum of two covalent radii, or 0.3 Å with H.", "binding": "Its In is bonded to 2 Ni of the surface; 1 of its C is bonded to 1 Ni of the surface.", "bonds_to_the_surface": {"adsorbate In (which had bonds to 3 C) to surface Ni": {"ang": [2.67, 2.72], "bond_index_ICOBI": [0.26, 0.19]}, "adsorbate C (which had bonds to 3 H and 1 In) to surface Ni": {"ang": [2.04], "bond_index_ICOBI": [0.39]}}, "height_of_its_lowest_C_over_the_outermost_Ni_and_Si_ang": 2.2, "its_most_changed_bonds_free_and_adsorbed_ang": {"In–C": [[2.169, 2.638], [2.169, 2.191], [2.169, 2.162]], "C–H": [[1.089, 1.104], [1.091, 1.096], [1.092, 1.09], [1.089, 1.091]]}, "angles_free_and_adsorbed_deg": {"at its bonded In": [[119.3, 120.0, 120.7], [99.1, 100.5, 126.9]]}, "largest_move_in_the_slab_but_for_H_ang": {"Ni": 0.41}, "shortest_distance_to_its_periodic_images_ang": 5.39}, "parts_of_the_energy_eV": {"straining_the_slab": 0.3, "straining_the_adsorbate": 1.79, "between_its_periodic_images_without_the_slab": -0.01, "joining_the_two_in_those_shapes": -3.66}, "rVV10's_term_within_the_whole_eV": -0.49, "bader_charges_e": {"net_on_the_adsorbate's_atoms": -0.02, "at_its_closest_bonds_before_and_after": {"adsorbate C (which had bonds to 3 H and 1 In)": [-0.38, -0.34], "adsorbate In (which had bonds to 3 C)": [1.23, 1.09], "surface Ni": [-0.28, -0.42]}}, "dipole_of_the_free_adsorbate_debye": 0.01, "work_function_clean_and_covered_eV": [4.81, 4.51], "d_band_centre_of_the_clean_site_from_the_fermi_level_eV": {"Ni": -1.93}, "structure": {"about": "In Å, from the slab's nearest atom, with z along the outward normal.", "cell_ang": [[10.179, 0.0, 0.0], [0.0, 11.095, 0.0], [0.0, 0.0, 28.0]], "adsorbate": ["In 1.86 -0.02 1.98", "C 1.75 1.78 3.17", "H 1.65 1.52 4.23", "H 0.89 2.36 2.85", "H 2.66 2.37 3.03", "C 2.66 -1.96 2.60", "H 2.69 -2.00 3.69", "H 3.67 -2.08 2.21", "H 2.04 -2.78 2.24", "C -0.69 -0.65 1.81", "H -1.44 0.07 2.14", "H -0.14 -0.94 2.72", "H -1.19 -1.57 1.50"], "nearest_atoms_of_the_slab": ["Ni 0.00 0.00 0.00", "Ni 2.60 0.63 -0.51", "Ni -2.51 0.63 -0.47", "Si -3.40 -1.55 -0.43", "Si 1.59 -1.48 -0.56", "Si -1.37 -0.96 -1.73", "Si -0.85 -4.34 -0.33", "Si -0.76 2.19 -0.41", "Si 4.23 -4.32 -0.37", "Si 1.87 3.14 -0.41", "Ni 5.09 -0.12 -0.35", "Ni 0.10 -2.71 -1.79", "Si 4.38 2.11 -0.38", "Ni -2.42 -3.22 -1.73"]}}, "orbital_levels_from_the_vacuum_eV": {"about": "An empty level within 1.2 eV of the vacuum is left out.", "r²SCAN+rVV10": {"free_adsorbate": {"highest_filled": -6.04, "lowest_empty": -1.29}}}, "notes_on_the_results": {"doubts": ["It counts as whole, but has 1 In–C bond stretched by over 18%, and so has gone part of the way to a reaction."]}, "runs_below": "They are those on the slab with its adsorbate, and any that ran out of memory. The references' had like inputs, and are left out with their warnings. The first steps were stopped after six on purpose, which the DFT code can call a failure.", "run_times": ["relaxations with a learned potential, and not DFT (93 atoms): 38 s on one shared H100.", "search for poses with the learned potential PET-MAD-S 1.6.0 and D3 (93 atoms): 1,073 s on 16 vCPUs (AMD EPYC).", "r²SCAN+rVV10 first steps from several poses in the DFT code, 4 runs (93 atoms): 462 to 1,074 s each on 8 vCPUs (AMD EPYC, Intel Xeon).", "r²SCAN+rVV10 relaxation, 6 runs (93 atoms): 279 to 626 s each on 8 vCPUs (AMD EPYC, Intel Xeon).", "run in the DFT code that needed more memory, 2 runs: 338 to 366 s each on 8 vCPUs (AMD EPYC).", "r²SCAN+rVV10 single point, 2 runs (93 atoms): 262 to 327 s each on 16 vCPUs (AMD EPYC).", "r²SCAN+rVV10 single point, 2 runs (93 atoms): 274 to 434 s each on 8 vCPUs (AMD EPYC).", "rev-vdW-DF2 relaxation, 2 runs (93 atoms): 185 to 788 s each on 8 vCPUs (AMD EPYC, Intel Xeon).", "rev-vdW-DF2 single point, 2 runs (93 atoms): 73 to 78 s each on 8 vCPUs (AMD EPYC).", "vdW-DF2 relaxation, 2 runs (93 atoms): 316 to 463 s each on 8 vCPUs (AMD EPYC).", "vdW-DF2 single point, 2 runs (93 atoms): 90 to 101 s each on 8 vCPUs (AMD EPYC)."]}